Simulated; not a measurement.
{"formula": "CuIn2PS2", "space_group": "I-4m2", "property": "relaxed structure and formation energy", "method": {"name": "r²SCAN", "program": "dft", "known_error": "On compounds other than oxides and halides in our tests, it missed measured formation enthalpies by 0.06 eV per atom and volumes by 1.6% on average. Its competing phases and elements may have used any of our builds. Put on one zero, their energies agreed within 0.13 meV per atom in nine of ten, but about one magnetic run in fifty ended in another state."}, "notes": ["A learned potential took the relaxation's first steps, and DFT finished it. No distortion of lower symmetry was looked for, except any that an order of spins or orbitals brings, so the crystal may be unstable against one.", "The hull is built from a list of measured and predicted phases of these elements, in the same method. Most of those were relaxed by a learned potential and then loosely by DFT, which in a few left the potential's cell as it was.", "In our tests the cohesive energies of 22 transition metals missed by 0.4 eV per atom on average, and a compound carries its elements' errors in proportion.", "Our list of phases has no other structure of this formula, so none was compared.", "r²SCAN puts Cu's and Ag's filled d levels too high, so such a compound's gap is typically 0.6 to 1.1 eV too narrow, and can close."], "caution": "Some of these results are doubtful; see the notes after them.", "structure": {"cell": {"a": 4.039, "c": 16.707}, "sites": [["Cu", "2a", 0, 0, 0], ["In", "4e", 0, 0, 0.3409], ["P", "2c", 0, 0.5, 0.25], ["S", "4f", 0, 0.5, 0.5699]], "relaxed_in": "r²SCAN", "before_relaxation": {"source": "a calculated one, made by putting other elements into a structure from the Materials Project or the Crystallography Open Database and relaxing it with the learned potential PET-OMat", "space_group": "I-4m2", "cell": {"a": 4.058, "c": 16.951}, "sites": [["Cu", "2a", 0, 0, 0], ["In", "4e", 0, 0, 0.3406], ["P", "2c", 0, 0.5, 0.25], ["S", "4f", 0, 0.5, 0.5696]]}}, "values": {"formation_energy_eV_per_atom": -0.537, "energy_above_hull_meV_per_atom": 16, "cohesive_energy_eV_per_atom": 3.53, "band_gap_eV": 0.22, "gap_is_direct": true, "least_direct_gap_eV": 0.22, "density_g_per_cm3": 4.73, "volume_Å3_per_atom": 22.71, "magnetic_order": "none", "dimensions_of_bonding": 3, "is_polar": false, "nearest_neighbours_Å": {"Cu–S": 2.33, "In–S": 2.51, "In–P": 2.53}, "neighbours": {"Cu": "4 S at 2.33 Å [CuS₄ tetrahedron, angles 105 to 120°]", "In": "2 S at 2.51 Å and 2 P at 2.53 Å [InS₂P₂ tetrahedron]", "P": "4 In at 2.53 Å", "S": "2 Cu at 2.33 Å and 2 In at 2.51 Å"}, "shortest_distances_of_other_pairs_Å": {"Cu–In": 3.9}, "lowest_mixture_of_other_formulas": [{"formula": "CuInS2", "space_group": "I-42d", "share_of_atoms": 0.667, "formation_energy_eV_per_atom": -0.64, "structure_is_from": "the Materials Project"}, {"formula": "InP", "space_group": "F-43m", "share_of_atoms": 0.333, "formation_energy_eV_per_atom": -0.378, "structure_is_from": "the Materials Project"}], "energy_above_that_mixture_meV_per_atom": 16}, "notes_on_the_results": {"notes": ["With a gap as narrow as this crystal's, r²SCAN can put the wrong valley lowest, as it does in Ge.", "Through its 4 S, Cu shares corners with 4 Cu (Cu–S–Cu 120°) and 8 In. Through its 2 P and 2 S, In shares corners with 4 Cu and 8 In (In–S/P–In 106 to 111°).", "The formation energy is relative to fcc Cu, tetragonal In, black P (measured enthalpies usually start from red P or else from white P, which lies higher) and orthorhombic S₈.", "No moments survive from a start with parallel spins.", "The band gap is direct, at Γ."]}, "run_times": {"relaxation_and_ground_state": ["The learned potential PET-MAD, first guess at the structure, which DFT may not use (6 atoms): 13 s on 4 vCPUs (Intel Xeon).", "r²SCAN single point, 5 runs (6 atoms): from 6 s (100 k-points, light settings) to 13 s (512 k-points) on 4 vCPUs (AMD EPYC), summing to 48 s.", "r²SCAN relaxation (6 atoms, 147 k-points, 5 steps): 14 s on 4 vCPUs (AMD EPYC).", "r²SCAN single point with band energies, 3 runs (6 atoms, 243 k-points): from 8 s (bands at 3 k-points) to 13 s (bands at 87 k-points) on 4 vCPUs (AMD EPYC), summing to 29 s.", "Together these used 6.9 vCPU-minutes."]}}